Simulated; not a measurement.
{"subject": "A step of wet etching: the Si–O bond of Si(OH)₃–OSiH₃, attacked in water by HCl, with 3 further water molecules", "context": "The cluster is a free molecule that stands for one site of SiO₂, with no lattice to hold it. The etchant is met in hydrochloric acid and the SC-2 clean. Clusters and etchants are crossed systematically, so this needn't be a workable etch, and one step's rate isn't a film's etch rate.", "cluster_smiles": "O[Si:1](O)(O)[O:2][SiH3]", "etchant_smiles": "[ClH:3]", "numbered_atoms": "1 is the centre, 2 leaves it, and 3 or an atom like it attacks. Protons on N, O, S and halogens are free to move, so the names are of the starting forms.", "total_charge": 0, "method": {"search": "A learned potential (OrbMol-v2), with a correction for the solvent that we fitted to DFT, searched at random for the complexes, intermediates and saddles, with protons passing directly or by way of the other molecules. It kept only paths on which the named etchant breaks the named bond, though a water may bind the centre too, and which leave the cluster's other bonds whole. So an attack by another of the molecules, on another bond or on a capping group may be faster. Most of that search ran on a quicker network that we taught to copy the potential, which then refined the lowest. All structures are closed shells, so no path by way of radicals, or of the solid's own electrons and holes, was searched.", "structures_and_vibrations": "B3LYP-D4 in PySCF, in a C-PCM continuum of water with SMD's radii (but at least 2 Å for metals), then converged the lowest candidates, followed each saddle downhill to both its ends by relaxations in short steps, and gave the vibrations, by differences of its forces. Its basis is def2-SVP on H to F, and def2-TZVP on heavier atoms without the main groups' f functions, with diffuse functions on N, chalcogens and halogens. Every structure, vibration and energy here is from DFT or beyond. ", "energies": "Final energies are single points by PySCF, in the def2-TZVPD basis with density fitting, in SMD's continuum of water at 25 °C, with SMD18's radii for Br and I and at least 2 Å for each metal. Elements past Kr have def2's scalar-relativistic core potentials, and there is no other relativity, no spin–orbit coupling and no counterpoise correction. The second continuum is C-PCM, with 1.2 times the van der Waals radii (1.32 Å for H, and at least 2.4 Å for metals) and no surface tensions. The values in a vacuum are on the same structures. There most ions with two or more negative charges don't bind their last electrons, which only the basis holds in. CCSD(T) is a composite estimate of its basis limit in a vacuum, with ωB97M-V's solvation energy added: Hartree–Fock in quadruple zeta, MP2's correlation extrapolated from triple and quadruple zeta (both by PySCF), and Psi4's DLPNO-CCSD(T) less its local MP2 in triple zeta, with its normal cut-offs, but for a tight one on pairs and looser ones on triples. The bases are jun-cc-pV(n+d)Z for H, B to F and Al to Cl, cc-pwCVnZ for the d block, and aug-cc-pwCVnZ less its highest diffuse shell for the heavier p block, with core potentials from Cu on. The d block's outer cores and the heavier p block's d shells are correlated, and other cores are frozen. On 14 small reactions of ours, the local approximation was 0.014 eV (0.6% of their mean size) from canonical CCSD(T) on average, and at most 0.04 eV (3%), and bound every complex a little too weakly.", "charges_and_bond_orders": "Charges, Wiberg's bond orders (both in intrinsic atomic orbitals) and frontier levels are ωB97M-V's in SMD. Atoms are numbered by their lines in that point's own structure, and angles are in degrees.", "free_energies": "A free energy adds to each method's energy the zero-point and thermal terms of a rigid rotor and harmonic oscillator, with Grimme's free-rotor entropy for soft modes, at 1 mol/L. Each state is the lowest arrangement that was found for it, with no symmetry number or entropy of conformers, so values are for one bond. Changes of conformer and of hydrogen bonds, the moves of protons away from an intermediate's centre or within the reactants' and products' complexes, and a metal's uptake of water are all taken to be fast.", "barriers_and_rates": "The barrier is the largest rise in free energy along the path, from the separate reactants, their complex, or any intermediate that is reached before that rise's top. B3LYP-D4, with estimated thermal terms, judges which minima off the path are so reached. But where such a minimum seemed deep enough to raise the barrier, and its way in lay within about 30 kJ/mol of that top, ωB97M-V at 25 °C settles it for all methods. Every method's barrier is along the path that is lowest by ωB97M-V, which needn't be its own lowest. Rates are Eyring's, with no tunnelling or recrossing. The continuum is that of pure water at 25 °C at every temperature, which is a rough stand-in for a hot or concentrated bath, and its own entropy is counted in the energy. Bringing molecules together costs a gas's entropy here, so a barrier from the separate reactants probably grows too fast with temperature, by roughly 15 kJ/mol in 100 K, and these rates give no reliable activation energy."}, "known_errors": "These calculations missed their check against measurements, in every method. On 31 measured rates of molecules in water, ωB97M-V's barriers are 13 kJ/mol (17%) off on average, which is over a hundredfold in rate. It orders 49 of 53 clearly different pairs of molecules' rates rightly, but its differences are about as far off as the measured ones are large. Against 19 etch rates of Si, Ge and their compounds, each taken as one site's barrier, it's 27 kJ/mol (30%) off, and orders only 16 of 21 clear pairs rightly, so it doesn't predict selectivities. Its 22 activation energies are 30 kJ/mol (51%) too low on average. No molecule tested an oxidation, fluoride's attack on Si, or any bond of Si or Ge but Si–O, and nothing tested HfO₂, ZrO₂, a low-k film or any III–V compound but AlN. For Si–O bonds, ωB97M-V's barriers are 13 kJ/mol (19%) too high on average for four methylsiloxanes with H₃O⁺ and OH⁻, but 30 (30%) too low against six etch rates of silica. In our own tests, three new searches in place of the one, with an earlier and less thorough way of following them up, moved 102 barriers by 4 kJ/mol (6%) on average, 13 of them by over 10, and by at most 26. Converging and vibrating the structures again in a triple-zeta basis on every atom moved 21 smaller cases' barriers by 1.2 kJ/mol (1.4%) on average, and by at most 4. The forces leave out the grid's response. Adding it, on a finer grid, moved 34 structures' free energies by 0.3 kJ/mol on average (0.4% of a typical barrier), and by at most 3.", "separate_reactants": {"about": "The zero of every level is the cluster alone at 1 mol/L, and the etchant together with its waters at 1 mol/L, each in the continuum. That leaves out the coming together of Cl⁻ and H₃O⁺ from a dilute bath, whose free energy is +22 kJ/mol by ωB97M-V at 1 mol/L, from three waters round each.", "cluster": {"centre": "Si2", "centre's_charge": 1.97, "centre's_neighbours": [{"atoms": "Si2–O5", "group": "O(Si), which leaves", "length_ang": 1.618, "bond_order": 0.72, "charge": -1.03, "hydrogen_bonds_accepted": 0}, {"atoms": "Si2–O1", "group": "OH", "length_ang": 1.633, "bond_order": 0.75, "charge": -0.91, "hydrogen_bonds_accepted": 0, "angle_from_the_leaving_atom": 112}, {"atoms": "Si2–O3", "group": "OH", "length_ang": 1.638, "bond_order": 0.75, "charge": -0.92, "hydrogen_bonds_accepted": 0, "angle_from_the_leaving_atom": 105}, {"atoms": "Si2–O4", "group": "OH", "length_ang": 1.633, "bond_order": 0.75, "charge": -0.91, "hydrogen_bonds_accepted": 0, "angle_from_the_leaving_atom": 112}], "highest_filled_eV": -11.136, "lowest_empty_eV": 0.59}, "etchant_with_its_waters": {"molecules": "Cl⁻ + H₃O⁺ + 2 H₂O", "highest_filled_eV": -9.665}}, "mechanism": "associative: the centre takes a new group, and the bond breaks afterwards", "lowest_path_found": [{"point": "the reactants' complex", "molecules": "Si₂H₆O₄ + Cl⁻ + H₃O⁺ + 2 H₂O", "free_energy_at_25_C_kJ_per_mol": {"ωB97M-V": 13.9, "PBE0-D3(BJ)": 10.0, "r²SCAN-D4": 10.8, "LC-ωPBE-D3(BJ)": 16.4, "CCSD(T)": 13.9, "ωB97M-V in C-PCM": 16.4}, "energy_without_thermal_terms_by_ωB97M-V_kJ_per_mol": -49.0, "centre": "Si2", "centre's_charge": 1.95, "centre's_neighbours": [{"atoms": "Si2–O5", "group": "O(Si), which leaves", "length_ang": 1.612, "bond_order": 0.74, "charge": -1.02, "hydrogen_bonds_accepted": 0}, {"atoms": "Si2–O1", "group": "OH", "length_ang": 1.663, "bond_order": 0.68, "charge": -0.87, "hydrogen_bonds_accepted": 1, "angle_from_the_leaving_atom": 111}, {"atoms": "Si2–O3", "group": "OH", "length_ang": 1.626, "bond_order": 0.77, "charge": -0.93, "hydrogen_bonds_accepted": 0, "angle_from_the_leaving_atom": 109}, {"atoms": "Si2–O4", "group": "OH", "length_ang": 1.627, "bond_order": 0.78, "charge": -0.93, "hydrogen_bonds_accepted": 0, "angle_from_the_leaving_atom": 107}]}, {"point": "saddle 1", "what": "Between the two ends of its descents, Si2–Cl7 forms, H22 moves from O8 to O10 and H23 moves from O10 to O5.", "unstable_mode_per_cm": "312i", "that_mode_mostly_changes": ["O10–H23", "O5–H23"], "free_energy_at_25_C_kJ_per_mol": {"ωB97M-V": 82.5, "PBE0-D3(BJ)": 83.8, "r²SCAN-D4": 83.3, "LC-ωPBE-D3(BJ)": 82.2, "CCSD(T)": 85.8, "ωB97M-V in C-PCM": 82.4}, "energy_without_thermal_terms_by_ωB97M-V_kJ_per_mol": 20.0, "centre": "Si2", "centre's_charge": 1.77, "centre's_neighbours": [{"atoms": "Si2–O5", "group": "OH(Si), which leaves", "length_ang": 1.831, "bond_order": 0.44, "charge": -0.88, "hydrogen_bonds_accepted": 0}, {"atoms": "Si2–O1", "group": "OH", "length_ang": 1.652, "bond_order": 0.73, "charge": -0.89, "hydrogen_bonds_accepted": 0, "angle_from_the_leaving_atom": 88}, {"atoms": "Si2–O3", "group": "OH", "length_ang": 1.663, "bond_order": 0.71, "charge": -0.89, "hydrogen_bonds_accepted": 1, "angle_from_the_leaving_atom": 90}, {"atoms": "Si2–O4", "group": "OH", "length_ang": 1.664, "bond_order": 0.7, "charge": -0.88, "hydrogen_bonds_accepted": 1, "angle_from_the_leaving_atom": 92}, {"atoms": "Si2–Cl7", "group": "Cl", "length_ang": 2.323, "bond_order": 0.56, "charge": -0.56, "hydrogen_bonds_accepted": 0, "angle_from_the_leaving_atom": 179}], "other_changing_bonds": [{"atoms": "O5–H23", "length_ang": 1.14, "bond_order": 0.48}, {"atoms": "O8–H22", "length_ang": 1.628, "bond_order": 0.15}, {"atoms": "O10–H23", "length_ang": 1.295, "bond_order": 0.34}]}, {"point": "intermediate 1", "what": "an adduct", "molecules": "Si₂H₇O₄Cl + 3 H₂O", "free_energy_at_25_C_kJ_per_mol": {"ωB97M-V": 77.2, "PBE0-D3(BJ)": 78.6, "r²SCAN-D4": 79.8, "LC-ωPBE-D3(BJ)": 75.4, "CCSD(T)": 79.9, "ωB97M-V in C-PCM": 75.2}, "energy_without_thermal_terms_by_ωB97M-V_kJ_per_mol": 19.9, "centre": "Si2", "centre's_charge": 1.78, "centre's_neighbours": [{"atoms": "Si2–O5", "group": "OH(Si), which leaves", "length_ang": 1.839, "bond_order": 0.43, "charge": -0.87, "hydrogen_bonds_accepted": 0}, {"atoms": "Si2–O1", "group": "OH", "length_ang": 1.654, "bond_order": 0.73, "charge": -0.91, "hydrogen_bonds_accepted": 0, "angle_from_the_leaving_atom": 93}, {"atoms": "Si2–O3", "group": "OH", "length_ang": 1.654, "bond_order": 0.72, "charge": -0.89, "hydrogen_bonds_accepted": 0, "angle_from_the_leaving_atom": 87}, {"atoms": "Si2–O4", "group": "OH", "length_ang": 1.665, "bond_order": 0.7, "charge": -0.88, "hydrogen_bonds_accepted": 1, "angle_from_the_leaving_atom": 89}, {"atoms": "Si2–Cl7", "group": "Cl", "length_ang": 2.315, "bond_order": 0.57, "charge": -0.56, "hydrogen_bonds_accepted": 0, "angle_from_the_leaving_atom": 178}], "imaginary_modes_counted_as_real_per_cm": ["115i"]}, {"point": "saddle 2", "what": "Between the two ends of its descents, Si2–O5 breaks.", "unstable_mode_per_cm": "128i", "that_mode_mostly_changes": ["Si2–O5"], "free_energy_at_25_C_kJ_per_mol": {"ωB97M-V": 85.3, "PBE0-D3(BJ)": 93.4, "r²SCAN-D4": 94.2, "LC-ωPBE-D3(BJ)": 89.1, "CCSD(T)": 86.9, "ωB97M-V in C-PCM": 84.4}, "energy_without_thermal_terms_by_ωB97M-V_kJ_per_mol": 23.4, "centre": "Si2", "centre's_charge": 1.75, "centre's_neighbours": [{"atoms": "Si2–O5", "group": "OH(Si), which leaves", "length_ang": 2.193, "bond_order": 0.23, "charge": -0.86, "hydrogen_bonds_accepted": 0}, {"atoms": "Si2–O1", "group": "OH", "length_ang": 1.656, "bond_order": 0.71, "charge": -0.89, "hydrogen_bonds_accepted": 1, "angle_from_the_leaving_atom": 83}, {"atoms": "Si2–O3", "group": "OH", "length_ang": 1.626, "bond_order": 0.79, "charge": -0.92, "hydrogen_bonds_accepted": 0, "angle_from_the_leaving_atom": 87}, {"atoms": "Si2–O4", "group": "OH", "length_ang": 1.647, "bond_order": 0.73, "charge": -0.89, "hydrogen_bonds_accepted": 0, "angle_from_the_leaving_atom": 79}, {"atoms": "Si2–Cl7", "group": "Cl", "length_ang": 2.166, "bond_order": 0.71, "charge": -0.47, "hydrogen_bonds_accepted": 0, "angle_from_the_leaving_atom": 177}]}, {"point": "the products' complex", "molecules": "SiH₃O₃Cl + SiH₄O + 3 H₂O", "free_energy_at_25_C_kJ_per_mol": {"ωB97M-V": 53.6, "PBE0-D3(BJ)": 50.9, "r²SCAN-D4": 56.3, "LC-ωPBE-D3(BJ)": 52.7, "CCSD(T)": 49.6, "ωB97M-V in C-PCM": 53.9}, "energy_without_thermal_terms_by_ωB97M-V_kJ_per_mol": 0.6, "centre": "Si2", "centre's_charge": 1.78, "centre's_neighbours": [{"atoms": "Si2–O5", "group": "OH(Si), which leaves", "length_ang": 3.719, "bond_order": 0, "charge": -0.9, "hydrogen_bonds_accepted": 1}, {"atoms": "Si2–O1", "group": "OH", "length_ang": 1.637, "bond_order": 0.72, "charge": -0.9, "hydrogen_bonds_accepted": 1}, {"atoms": "Si2–O3", "group": "OH", "length_ang": 1.612, "bond_order": 0.81, "charge": -0.93, "hydrogen_bonds_accepted": 0}, {"atoms": "Si2–O4", "group": "OH", "length_ang": 1.616, "bond_order": 0.8, "charge": -0.93, "hydrogen_bonds_accepted": 0}, {"atoms": "Si2–Cl7", "group": "Cl", "length_ang": 2.092, "bond_order": 0.8, "charge": -0.41, "hydrogen_bonds_accepted": 0}]}], "barrier": {"at_25_C_kJ_per_mol": {"ωB97M-V": 85.3, "PBE0-D3(BJ)": 93.4, "r²SCAN-D4": 94.2, "LC-ωPBE-D3(BJ)": 89.1, "CCSD(T)": 86.9, "ωB97M-V in C-PCM": 84.4}, "range_over_the_methods_kJ_per_mol": 9.8, "that_range_as_percent_of_ωB97M-V's_barrier": 11, "by_ωB97M-V_it_runs": "from the separate reactants to saddle 2", "its_parts_by_ωB97M-V_kJ_per_mol": {"energy_in_a_vacuum": -44.2, "the_continuum": 67.5, "zero_point_energy": 9.2, "thermal_enthalpy": 1.5, "minus_T_times_entropy": 51.2}, "the_same_rise_by_the_structures'_B3LYP-D4_kJ_per_mol": 99.1}, "rates": [{"celsius": 25, "barrier_by_ωB97M-V_kJ_per_mol": 85.3, "log10_of_the_rate_per_second_with_1_mol_per_L_of_etchant_with_its_parts_together": {"ωB97M-V": -2.1, "PBE0-D3(BJ)": -3.6, "r²SCAN-D4": -3.7, "LC-ωPBE-D3(BJ)": -2.8, "CCSD(T)": -2.4, "ωB97M-V in C-PCM": -2.0}}, {"celsius": 80, "barrier_by_ωB97M-V_kJ_per_mol": 94.8, "log10_of_the_rate_per_second_with_1_mol_per_L_of_etchant_with_its_parts_together": {"ωB97M-V": -1.2, "PBE0-D3(BJ)": -2.4, "r²SCAN-D4": -2.5, "LC-ωPBE-D3(BJ)": -1.7, "CCSD(T)": -1.4, "ωB97M-V in C-PCM": -1.0}}], "another_path": {"mechanism": "direct: no adduct of the new group was found to lie on the path", "points": ["the reactants' complex", {"point": "saddle 3", "what": "Between the two ends of its descents, Si2–Cl7 forms, Si2–O5 breaks and H19 moves from O8 to O5.", "unstable_mode_per_cm": "161i", "that_mode_mostly_changes": ["Si2–O5"], "free_energy_at_25_C_kJ_per_mol": {"ωB97M-V": 89.4, "PBE0-D3(BJ)": 97.2, "r²SCAN-D4": 97.8, "LC-ωPBE-D3(BJ)": 93.8, "CCSD(T)": 90.9, "ωB97M-V in C-PCM": 88.1}, "energy_without_thermal_terms_by_ωB97M-V_kJ_per_mol": 29.9, "centre": "Si2", "centre's_charge": 1.76, "centre's_neighbours": [{"atoms": "Si2–O5", "group": "OH(Si), which leaves", "length_ang": 2.339, "bond_order": 0.18, "charge": -0.88, "hydrogen_bonds_accepted": 0}, {"atoms": "Si2–O1", "group": "OH", "length_ang": 1.62, "bond_order": 0.8, "charge": -0.91, "hydrogen_bonds_accepted": 0, "angle_from_the_leaving_atom": 85}, {"atoms": "Si2–O3", "group": "OH", "length_ang": 1.651, "bond_order": 0.71, "charge": -0.88, "hydrogen_bonds_accepted": 1, "angle_from_the_leaving_atom": 80}, {"atoms": "Si2–O4", "group": "OH", "length_ang": 1.641, "bond_order": 0.73, "charge": -0.89, "hydrogen_bonds_accepted": 0, "angle_from_the_leaving_atom": 77}, {"atoms": "Si2–Cl7", "group": "Cl", "length_ang": 2.152, "bond_order": 0.73, "charge": -0.45, "hydrogen_bonds_accepted": 0, "angle_from_the_leaving_atom": 177}]}, "the products' complex"], "barrier_at_25_C_kJ_per_mol": {"ωB97M-V": 89.4, "PBE0-D3(BJ)": 97.2, "r²SCAN-D4": 97.8, "LC-ωPBE-D3(BJ)": 93.8, "CCSD(T)": 90.9, "ωB97M-V in C-PCM": 88.1}}, "net_reaction": {"about": "That bond's reaction with the neutral reagent, between separate molecules in the continuum with no explicit water, each at 1 mol/L but for water, which is pure. Against eight measured equilibria, ωB97M-V's net reactions are 28 kJ/mol (109%) too favourable for the four in which HF replaces a borate's OH, and 6 (47%) off on average for the rest.", "smiles": "Cl + O[Si](O)(O)O[SiH3] >> O[SiH3] + O[Si](O)(O)Cl", "free_energy_at_25_C_kJ_per_mol": {"ωB97M-V": 14.4, "PBE0-D3(BJ)": 9.7, "r²SCAN-D4": 13.2, "LC-ωPBE-D3(BJ)": 14.6, "CCSD(T)": 17.4, "ωB97M-V in C-PCM": 20.6}, "energy_without_thermal_terms_by_ωB97M-V_kJ_per_mol": 15.2}, "other_saddles_or_held_points": {"about": "These are the structures' own B3LYP-D4 energies, with no thermal terms, above the reactants' complex. None is on the paths above.", "list": [{"between": ["the reactants' complex", "an adduct"], "is_a_saddle": true, "energy_kJ_per_mol": 69.7, "changing_bonds_ang": ["Si–O 2.26"]}, {"between": ["the reactants' complex", "an adduct"], "is_a_saddle": true, "energy_kJ_per_mol": 89.9, "changing_bonds_ang": ["Si–Cl 2.62", "O–H 1.49", "O–H 1.04", "O–H 1.08", "O–H 1.40"]}, {"between": ["an adduct", "an adduct"], "is_a_saddle": true, "energy_kJ_per_mol": 93.3, "changing_bonds_ang": ["Si–O 1.83", "O–H 1.23", "O–H 1.19"]}, {"between": ["the products' complex", "an adduct"], "is_a_saddle": true, "energy_kJ_per_mol": 108.4, "changing_bonds_ang": ["Si–O 2.26", "O–H 1.03", "O–H 1.54"]}]}, "starts_in_the_search": 9352, "doubts": ["Some of these results are doubtful; see the notes after them."], "series": ["Si–OSiH₃, with OH or F on the centre, in which what changes is the number of F groups on the centre", "Si–OSiH₃, with OH or OSiH₃ on the centre, in which what changes is the number of OSiH₃ groups on the centre", "Si(OH)₂–OSiH₃, with OH or O⁻ on the centre, in which what changes is the number of O⁻ groups on the centre", "Si(OH)₃ bound to another Si through O, in which what changes is the group that leaves", "Si–OSiH₃, with OH or CH₃ on the centre, in which what changes is the number of CH₃ groups on the centre", "Si–OSiH₃, with OH or H on the centre, in which what changes is the number of H groups on the centre", "Si–OSiH₃, with OH or NH₂ on the centre, in which what changes is the number of NH₂ groups on the centre", "Si(OH)₃ bound to SiH₃ through a bridge, in which what changes is the bridge", "Si(OH)₃–OSiH₃ with each etchant"], "structures_ang": {"the separate cluster": ["O -1.291 1.929 0.038", "Si -0.788 0.436 0.470", "O 0.247 0.451 1.739", "O -2.203 -0.311 0.795", "O 0.019 -0.307 -0.720", "Si 1.414 -0.958 -1.309", "H -0.630 2.605 -0.171", "H -0.037 0.858 2.571", "H -2.192 -1.245 1.052", "H 2.207 0.100 -1.977", "H 2.203 -1.549 -0.201", "H 1.050 -2.008 -2.287"], "the reactants' complex": ["O 0.468 1.189 0.356", "Si -0.961 0.866 -0.429", "O -0.542 0.022 -1.754", "O -2.000 0.096 0.558", "O -1.686 2.234 -0.880", "Si -1.641 3.719 -1.594", "Cl -1.164 -2.799 1.317", "O 0.811 -2.275 -1.029", "O 1.439 -1.795 2.697", "O 2.239 -0.771 0.532", "H 0.432 1.654 1.208", "H -0.060 -0.830 -1.636", "H -1.767 -0.822 0.848", "H -0.506 4.501 -1.050", "H -1.482 3.561 -3.059", "H -2.919 4.404 -1.295", "H 1.106 -3.011 -1.588", "H 1.658 0.049 0.459", "H 0.180 -2.651 -0.364", "H 1.968 -2.546 3.013", "H 0.588 -2.187 2.373", "H 1.841 -1.418 -0.144", "H 1.998 -1.190 1.460"], "saddle 1": ["O 2.711 -0.172 0.007", "Si 1.160 -0.124 0.571", "O 0.433 1.315 0.981", "O 0.263 -1.517 0.735", "O 0.618 0.103 -1.162", "Si 1.599 0.267 -2.531", "Cl 1.895 -0.398 2.758", "O -2.422 1.026 0.885", "O -2.076 -1.348 2.265", "O -1.791 0.161 -1.508", "H 3.410 -0.274 0.670", "H 0.574 1.571 1.906", "H -0.118 -1.854 -0.092", "H 2.375 -0.966 -2.762", "H 2.474 1.448 -2.398", "H 0.632 0.471 -3.634", "H -2.037 0.807 -2.191", "H -2.437 0.204 1.434", "H -1.502 1.344 0.997", "H -1.201 -1.479 1.837", "H -1.880 -1.239 3.208", "H -2.172 0.503 -0.636", "H -0.507 0.152 -1.343"], "saddle 2": ["O -0.977 1.873 0.641", "Si 0.440 1.747 -0.207", "O 1.631 0.825 0.405", "O 0.392 2.053 -1.825", "O -0.468 -0.108 -0.943", "Si -0.379 -0.676 -2.517", "Cl 1.251 3.640 0.464", "O 1.776 -1.881 0.298", "O -1.079 0.184 2.941", "O -0.879 -1.759 1.061", "H -1.707 1.343 0.284", "H 1.643 -0.162 0.305", "H 0.772 2.895 -2.118", "H -0.845 -2.083 -2.479", "H -1.266 0.121 -3.389", "H 1.015 -0.625 -3.006", "H -1.645 -2.353 1.059", "H 0.888 -2.082 0.665", "H -0.988 0.911 2.289", "H -0.291 0.251 3.502", "H -0.994 -1.142 1.831", "H 2.407 -2.205 0.958", "H -0.696 -0.768 -0.218"], "the products' complex": ["O 0.256 -0.050 0.820", "Si -0.421 1.440 0.778", "O 0.729 2.569 0.739", "O -1.390 1.752 2.034", "O 2.129 -0.528 -1.082", "Si 1.644 -1.407 -2.404", "Cl -1.549 1.517 -0.982", "O -1.493 -2.059 1.137", "O 2.687 2.194 -1.020", "O -3.112 -0.225 2.508", "H -0.345 -0.840 0.914", "H 1.465 2.489 0.064", "H -2.091 1.071 2.249", "H 0.491 -0.762 -3.081", "H 1.257 -2.784 -2.008", "H 2.806 -1.448 -3.319", "H -1.176 -2.823 1.647", "H 2.596 1.224 -1.171", "H -1.834 -2.430 0.307", "H 1.474 -0.421 -0.346", "H 2.507 2.602 -1.881", "H -3.965 -0.116 2.060", "H -2.667 -0.967 2.039"], "saddle 3": ["O -0.203 -1.599 0.689", "Si -0.728 -1.447 -0.836", "O -1.941 -0.355 -1.083", "O 0.317 -1.668 -2.083", "O 0.514 0.535 -0.844", "Si 2.027 0.643 -1.529", "Cl -1.846 -3.282 -0.956", "O -0.066 2.114 1.173", "O 1.388 -0.014 2.256", "O -2.701 1.366 1.009", "H 0.406 -0.957 1.126", "H -2.778 -0.721 -1.410", "H 0.348 -2.550 -2.482", "H 2.887 -0.485 -1.101", "H 2.633 1.914 -1.058", "H 1.922 0.668 -3.004", "H -1.027 1.900 1.254", "H 0.390 1.501 1.788", "H 0.279 1.197 -0.121", "H 2.329 0.062 2.031", "H 1.373 -0.370 3.158", "H -2.498 0.732 0.286", "H -3.025 0.816 1.738"]}, "notes_on_the_results": {"doubts": ["For intermediate 1: a further imaginary mode of 115i cm⁻¹ remained, though it was pushed along that mode and relaxed again."]}, "run_times": ["search by a learned potential (OrbMol-v2) plus a model of solvation, 3 runs (11 to 23 atoms): 74 to 1,125 s each on 16 vCPUs (AMD EPYC, Intel Xeon).", "convergence of saddles, with the descents to their ends, by B3LYP-D4 in C-PCM water, in PySCF, 10 runs (23 atoms): 63 to 1,040 s each on 8 vCPUs (AMD EPYC, Intel Xeon).", "relaxation of the lowest candidates by B3LYP-D4 in C-PCM water, in PySCF, 4 runs (23 atoms): 255 to 319 s each on 8 vCPUs (AMD EPYC).", "vibrations by B3LYP-D4 in C-PCM water, in PySCF, 6 runs (23 atoms): 440 to 681 s each on 16 vCPUs (AMD EPYC, Intel Xeon).", "def2-TZVPD single points in PySCF, in four functionals in SMD water, and in ωB97M-V also in C-PCM and a vacuum, 14 runs (2 to 23 atoms): 9 to 833 s each on 4 vCPUs (AMD EPYC, Intel Xeon).", "relaxation of the lowest candidates by B3LYP-D4 in C-PCM water, in PySCF, 5 runs (2 to 12 atoms): 16 to 324 s each on 4 vCPUs (AMD EPYC).", "vibrations by B3LYP-D4 in C-PCM water, in PySCF, 5 runs (2 to 12 atoms): 7 to 177 s each on 4 vCPUs (AMD EPYC).", "search by a learned potential (OrbMol-v2) plus a model of solvation, 3 runs (2 to 8 atoms): 9 to 157 s each on 4 vCPUs (AMD EPYC, Intel Xeon)."]}